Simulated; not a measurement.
{"formula": "LiBa4Tl3", "space_group": "R-3m", "property": "Bader charges", "method": {"name": "r²SCAN, with Bader's analysis of the density", "program": "our DFT code", "known_error": "In our tests on over 100 crystals, our DFT code's and VASP's mean charges of an element differed by 0.01 e in the median, and by about 0.3 e at most, in perchlorates, where our DFT code's match a calculation with all the electrons."}, "notes": ["Sites are numbered by element in the order of the structure's list, and are given only where an element's atoms differ by 0.05 e or more.", "A Bader charge is not an oxidation state: in a salt it's usually smaller, and in an alloy it also counts how the atoms share the space.", "Our own script averages the atoms' charges, and gives any maximum of the density on a bond between two like atoms of a non-metal or metalloid to those atoms.", "The values leave out spin–orbit coupling."], "caution": "Some of these results are doubtful; see the notes after them.", "structure": {"cell": {"a": 6.058, "c": 29.908}, "sites": [["Li", "3a", 0, 0, 0], ["Ba", "6c", 0, 0, 0.1279], ["Ba", "6c", 0, 0, 0.3783], ["Tl", "3b", 0, 0, 0.5], ["Tl", "6c", 0, 0, 0.2533]], "relaxed_in": "r²SCAN", "starting_structure": "a calculated one from the Alexandria database"}, "values": {"mean_charges_e": null}, "ground_state": {"method": "r²SCAN", "program": "our DFT code", "energy_above_hull_meV_per_atom": 18, "magnetic_order": "antiferromagnetic"}, "notes_on_the_results": {"notes": ["A run for this analysis departs from the ground state's: a moment differs by 0.30 μB. So one of the two isn't converged, or they are in different states. For that reason its figures, which follow, don't count as the crystal's values.", "Bader charges, in e, as each element's mean: Li +0.77, Ba +1.05 and Tl −1.66.", "Where an element's atoms differ, their charges by site are: Ba1 +1.10, Ba2 +1.01, Tl1 −1.14 and Tl2 −1.92.", "The atoms' regions have mean volumes, in Å³, of: Li 6.6, Ba 34.2 and Tl 57.9.", "The remaining notes are on the crystal's structure and ground state.", "DFT often gives a metal weak moments that the real one lacks, so this one's may not be real.", "Spin–orbit coupling takes the ground state's density of states at the Fermi level from 0.60 to 0.76 per eV per atom. So large a change may come from a sharp peak, and is then unreliable."]}, "run_times": {"this_property": ["Our DFT code, r²SCAN single point with Bader charges, 2 runs (16 atoms, 128 k-points, spin-polarised): 92 s to 1.7 min each on 16 vCPUs (Intel Xeon)."]}}